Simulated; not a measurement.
{"formula": "BaGeO3", "space_group": "P-1", "property": "refractive index and optical absorption", "method": {"name": "r²SCAN by independent particles, moved to HSE06's gap, without excitons, local fields, phonons or spin–orbit coupling", "program": "dft", "known_error": "In our tests on 54 crystals with direct gaps over 1.2 eV, it missed the refractive index measured below the gap by 3% on average, while Abbe numbers were about a quarter too high, and absorption near the edge was often only half the measured."}, "notes": ["The remaining notes are on the crystal's structure and ground state.", "The gap in r²SCAN is typically 20 to 30% too narrow, by our tests."], "values": {"refractive_index_at_long_wavelengths": 1.74, "electronic_permittivity": 3.01, "refractive_index_at_589_nm": 1.76, "refractive_index_at_589_nm_by_polarisation": {"nearly perpendicular to the ac plane": 1.75, "at 7° from a": 1.76, "at 4° from c": 1.76}, "birefringence_at_long_wavelengths": 0.011, "birefringence_at_589_nm": 0.011, "abbe_number": 49, "onset_of_direct_absorption_at_1_per_μm_eV": 5.52, "onset_above_band_gap_eV": 0.28, "onset_of_direct_absorption_at_10_per_μm_eV": 6.41, "direct_absorption_at_589_nm_per_μm": 0, "efficiency_of_an_ideal_solar_cell_0.5_μm_thick_by_direct_absorption_percent": 0.0}, "measured": ["Measured on BaGeO3 (hexagonal): refractive index 1.678 (at 589 nm, least principal value).", "Measured on BaGeO3 (hexagonal): refractive index 1.726 (at 589 nm, greatest principal value)."], "structure": {"cell": {"a": 9.029, "b": 10.393, "c": 11.638, "alpha": 106.03, "beta": 90.24, "gamma": 102.19}, "sites": [["Ba", "2i", 0.0635, 0.3537, 0.1533], ["Ba", "2i", 0.1083, 0.3522, 0.5194], ["Ba", "2i", 0.2488, 0.0034, 0.0091], ["Ba", "2i", 0.2485, 0.9963, 0.506], ["Ba", "2i", 0.4127, 0.6509, 0.3406], ["Ba", "2i", 0.4219, 0.6547, 0.9813], ["Ge", "2i", 0.0036, 0.0068, 0.7512], ["Ge", "2i", 0.1007, 0.7138, 0.2146], ["Ge", "2i", 0.237, 0.2899, 0.8577], ["Ge", "2i", 0.2594, 0.7122, 0.7088], ["Ge", "2i", 0.4038, 0.2894, 0.3529], ["Ge", "2i", 0.4965, 0.9915, 0.7486], ["O", "2i", 0.0003, 0.9176, 0.8558], ["O", "2i", 0.0376, 0.0815, 0.3974], ["O", "2i", 0.0901, 0.3786, 0.8416], ["O", "2i", 0.0904, 0.6157, 0.6316], ["O", "2i", 0.1192, 0.876, 0.1856], ["O", "2i", 0.1267, 0.7322, 0.3665], ["O", "2i", 0.1807, 0.1279, 0.7467], ["O", "2i", 0.2204, 0.6154, 0.1371], ["O", "2i", 0.2459, 0.7412, 0.862], ["O", "2i", 0.2508, 0.2649, 0.9983], ["O", "2i", 0.2824, 0.3849, 0.3202], ["O", "2i", 0.3198, 0.874, 0.6795], ["O", "2i", 0.3721, 0.259, 0.4908], ["O", "2i", 0.3882, 0.1295, 0.241], ["O", "2i", 0.4035, 0.6189, 0.6512], ["O", "2i", 0.4075, 0.3895, 0.8348], ["O", "2i", 0.4585, 0.9185, 0.3547], ["O", "2i", 0.4978, 0.0815, 0.8968]], "relaxed_in": "r²SCAN", "starting_structure": "a calculated one from the Alexandria database"}, "ground_state": {"method": "r²SCAN", "program": "dft", "energy_above_hull_meV_per_atom": 6, "magnetic_order": "none"}, "notes_on_the_results": {"notes": ["Every transition is moved up by 1.09 eV, which makes the least direct gap 5.24 eV, as in HSE06. That is also its band gap.", "The transition across r²SCAN's least direct gap, at Γ, is weak: its Kane energy 2|p|²/m is 0.04 eV, as a mean over polarisations. The first transition at that point whose mean Kane energy is 1 eV or more lies 0.25 eV higher.", "Some polarisation reaches 1 per μm at 5.50 eV, and at 5.62 eV all of them do, a spread of 0.12 eV. The first polarisation lies at 7° from a and the last along c, 90° apart.", "The onsets share the error of HSE06's gap. In our tests on crystals other than halides to which it gave 4 to 6 eV, HSE06 missed 14 measured band gaps by 0.4 eV on average, nearly always too narrow, and 28 edges of absorption by as much, either way.", "The remaining notes are on the crystal's structure and ground state.", "The crystal lies 6 meV per atom above another structure of this formula, one from OQMD in space group C2/c."]}, "run_times": {"this_property": ["HSE06 single point with band energies (60 atoms, 6 k-points, bands at 6 k-points): 50 s on 32 vCPUs (AMD EPYC).", "r²SCAN single point with independent-particle optics (60 atoms, 18 k-points, 516 bands, k·p interpolation between the k-points): 1.8 min on 16 vCPUs (AMD EPYC).", "r²SCAN single point with independent-particle optics (60 atoms, 18 k-points, 1 k-point for the optics, 172 empty bands): 60 s on 16 vCPUs (AMD EPYC).", "Together these used 71 vCPU-minutes."]}}